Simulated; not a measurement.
{"formula": "C6H15NO2", "space_group": "P-1", "property": "orbital make-up of the electronic states", "method": {"name": "r²SCAN+rVV10, with Löwdin's projections of the states", "program": "our DFT code", "known_error": "In our tests on 61 crystals, our DFT code and VASP agreed within 0.05 eV on a centre and 1 point on a share nine times in ten, but another choice of orbitals often changes a share by 10 to 60% of itself, and typically moves a centre by 0.1 eV, or by 0.3 for an early metal's d and 0.7 for a metal's p."}, "notes": ["Our DFT code projects the states on free atoms' orbitals, made orthogonal by Löwdin's method, and our own script averages over energy, so counts and shares are approximate.", "A shell's centre is the mean energy of the middle 80% of its filled states, over all its element's atoms, and its marks are the means around their 10% and 90% points. Its count includes its share of the bonds, so a formally empty shell has one too.", "What a shell has below the lowest energy that is counted, as in the 2s bands of N, O and F, is left out, so its count can be short.", "Energies are from the valence-band top, and states are counted down to −12 eV. A shell may have gaps between its marks, so its centre is a mean and needn't be a level. Weight in a distant band can pull a mark far out, and the centre too.", "The shares of the highest filled and the lowest empty state are means over any states that are degenerate with them. Those within 0.3 eV can differ, since a flatter band nearby can outweigh that state.", "The remaining notes are on the crystal's structure and ground state.", "In a crystal of molecules, the gap in r²SCAN+rVV10 was typically 35 to 45% narrower than by G₀W₀ in our tests."], "caution": "Some of these results are doubtful; see the notes after them.", "values": {"filled_shells": {"C 2p": {"electrons_per_atom": 2.8, "centre_eV": -4.24, "lower_mark_eV": -6.7, "upper_mark_eV": -2.4}, "H 1s": {"electrons_per_atom": 0.6, "centre_eV": -4.64, "lower_mark_eV": -8.1, "upper_mark_eV": -2.8}, "O 2p": {"electrons_per_atom": 4.7, "centre_eV": -2.42, "lower_mark_eV": -6.5, "upper_mark_eV": -0.2}, "N 2p": {"electrons_per_atom": 3.9, "centre_eV": -6.66, "lower_mark_eV": -8.7, "upper_mark_eV": -2.9}}, "shares_within_0.3_eV_of_the_valence_band_top_percent": {"O 2p": 85, "C 2p": 7, "N 2p": 4, "H 1s": 2, "the rest": 2}, "shares_within_0.3_eV_of_the_conduction_band_bottom_percent": {"C 2p": 40, "O 2p": 25, "H 1s": 19, "the rest": 16}, "shares_of_the_highest_filled_state_percent": {"O 2p": 87, "C 2p": 5, "N 2p": 4, "H 1s": 2, "the rest": 2}, "shares_of_the_lowest_empty_state_percent": {"H 1s": 44, "C 2p": 8, "O 2p": 3, "the rest": 45}}, "structure": {"cell": {"a": 6.425, "b": 6.79, "c": 9.285, "alpha": 106.2, "beta": 89.69, "gamma": 98.5}, "sites": [["C", "2i", 0.0144, 0.2499, 0.3593], ["C", "2i", 0.1823, 0.7155, 0.2294], ["C", "2i", 0.2116, 0.8434, 0.6936], ["C", "2i", 0.2321, 0.9233, 0.8641], ["C", "2i", 0.2911, 0.5681, 0.1106], ["C", "2i", 0.3619, 0.6883, 0.6334], ["H", "2i", 0.0291, 0.2969, 0.4819], ["H", "2i", 0.0591, 0.387, 0.3206], ["H", "2i", 0.1209, 0.1379, 0.3153], ["H", "2i", 0.1342, 0.044, 0.9065], ["H", "2i", 0.1687, 0.1359, 0.6742], ["H", "2i", 0.1894, 0.49, 0.0113], ["H", "2i", 0.1824, 0.7953, 0.9123], ["H", "2i", 0.2562, 0.9756, 0.5153], ["H", "2i", 0.4359, 0.6497, 0.0796], ["H", "2i", 0.3508, 0.6345, 0.511], ["H", "2i", 0.32, 0.5547, 0.6771], ["H", "2i", 0.4264, 0.0925, 0.6614], ["H", "2i", 0.3957, -0.0126, 0.9002], ["H", "2i", 0.3367, 0.4501, 0.1588], ["H", "2i", 0.4756, 0.2419, 0.3315], ["O", "2i", 0.0152, 0.3123, 0.7705], ["O", "2i", 0.3002, 0.858, 0.3258], ["N", "2i", 0.2694, 0.0265, 0.6321]], "relaxed_in": "r²SCAN+rVV10", "starting_structure": "a measured one from the Crystallography Open Database"}, "ground_state": {"method": "r²SCAN+rVV10", "program": "our DFT code", "energy_above_hull_meV_per_atom": 46, "magnetic_order": "none"}, "notes_on_the_results": {"notes": ["The rest of the states lies in shells that aren't named, such as most elements' outer s, or in no orbital, as between the atoms. At the lowest empty state it is so large that the named shells are a poor description.", "The remaining notes are on the crystal's structure and ground state.", "Its volume ends 9% smaller than in the measured structure from which it began. The calculation leaves out thermal and zero-point expansion."]}, "run_times": {"this_property": ["Our DFT code, r²SCAN+rVV10 single point with density of states (48 atoms, 48 k-points, 567-point k-mesh for the density of states): 57 s on 16 vCPUs (AMD EPYC)."]}}